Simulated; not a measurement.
{"formula": "Mn5Si3O12", "space_group": "I4_1/a", "property": "refractive index and optical absorption", "method": {"name": "r²SCAN+U by independent particles, moved to HSE06's gap, without excitons, local fields, phonons or spin–orbit coupling", "program": "dft", "known_error": "We have no test on magnets, and in our tests on 54 other crystals with direct gaps over 1.2 eV, it missed the refractive index measured below the gap by 3% on average."}, "notes": ["The onsets share the error of HSE06's gap. In our tests on 44 magnetic insulators of 3d metals, HSE06 missed the measured gap, mostly an edge of absorption, by 0.7 eV on average, and was usually too wide.", "The remaining notes are on the crystal's structure and ground state.", "The measured crystal that matches it was made under high pressure, and may be only metastable at normal pressure.", "In our tests on oxides of divalent Mn or Ni, the gap in r²SCAN with a U was mostly too narrow, by up to 1.8 eV.", "r²SCAN+U can choose the wrong magnetic order, or give one to a crystal that really has none.", "With a U, an order of the d orbitals can distort a crystal far more than it really does."], "caution": "Some of these results are doubtful; see the notes after them.", "structure": {"origin_choice": 2, "cell": {"a": 11.811, "c": 11.895}, "sites": [["Mn", "8c", 0, 0, 0], ["Mn", "8d", 0, 0, 0.5], ["Mn", "8e", 0, 0.25, 0.3722], ["Mn", "16f", 0.126, 0.0019, 0.7512], ["Si", "4a", 0, 0.25, 0.125], ["Si", "4b", 0, 0.25, 0.625], ["Si", "16f", 0.1244, 0.4956, 0.7598], ["O", "16f", 0.035, 0.0495, 0.33], ["O", "16f", 0.0362, 0.4421, 0.8535], ["O", "16f", 0.0466, 0.153, 0.0385], ["O", "16f", 0.0532, 0.3426, 0.5354], ["O", "16f", 0.1485, 0.0409, 0.5444], ["O", "16f", 0.1677, 0.4676, 0.0624]], "relaxed_in": "r²SCAN+U (U = 1.7 eV on Mn)", "starting_structure": "a measured one from the Crystallography Open Database"}, "values": {"refractive_index_at_long_wavelengths": 1.91, "electronic_permittivity": 3.64, "refractive_index_at_589_nm": 1.96, "refractive_index_at_589_nm_by_polarisation": {"across c": 1.97, "along c": 1.95}, "birefringence_at_long_wavelengths": 0.022, "birefringence_at_589_nm": 0.03, "abbe_number": 16, "onset_of_direct_absorption_at_1_per_μm_eV": 2.9, "onset_above_band_gap_eV": 0.11, "onset_of_direct_absorption_at_10_per_μm_eV": 3.55, "direct_absorption_at_589_nm_per_μm": 0, "efficiency_of_an_ideal_solar_cell_0.5_μm_thick_by_direct_absorption_percent": 5.7}, "ground_state": {"method": "r²SCAN+U", "program": "dft", "energy_above_hull_meV_per_atom": 40, "magnetic_order": "ferromagnetic", "kind_of_order_is_decided_in_this_method": false}, "notes_on_the_results": {"notes": ["Every transition is moved up by 1.50 eV, which makes the least direct gap 2.79 eV, as in HSE06. That is also its band gap.", "The transition across r²SCAN+U's least direct gap, at Γ, is forbidden or nearly so: its Kane energy 2|p|²/m is under 0.01 eV. The first transition at that point whose mean Kane energy is 1 eV or more lies 2.69 eV higher.", "The polarisations' onsets lie close together: their spread, from where one reaches 1 per μm to where all do, is 0.01 eV.", "Up to 10 eV, the mean ε₂, smoothed by 0.1 eV, has 5 peaks, of which the lowest in energy and the most prominent are 0.73 at 3.1 eV, 0.97 at 3.6 eV, 1.0 at 5.4 eV and 3.5 at 9.0 eV.", "Sunlight (AM1.5G) offers 3.2 mA/cm² above the band gap of 2.79 eV, of which a film 500 nm thick on a mirror, with no reflection at its front, absorbs 2.5. With only the radiative loss of a perfect absorber with that gap, a film's efficiency would be 5.7%. That is as uncertain as the absorption near the edge.", "The shift exceeds the gap that it corrects, so the strength of the absorption near the edge is uncertain. Where that absorption is strong, the index is uncertain too, even at long wavelengths. In a magnet one shift for all transitions is crude, and those within an ion's own shell, which colour many such crystals, are missing.", "The remaining notes are on the crystal's structure and ground state.", "The crystal's relaxation began in space group Ia-3d with 80 atoms in the primitive cell, and didn't keep that symmetry.", "The magnetic order is undecided, since the lowest states are too close to rank with confidence.", "The gap depends on the order: in r²SCAN+U and on the same k-points, another state, with opposed spins and no net moment, has a gap that is 0.17 eV wider."]}, "run_times": {"this_property": ["HSE06 single point with band energies (80 atoms, 4 k-points, bands at 2 k-points, spin-polarised): 1.9 min on 32 vCPUs (AMD EPYC).", "r²SCAN+U single point with independent-particle optics (80 atoms, 4×4×4 k-mesh, 661 bands, k·p interpolation between the k-points, spin-polarised): 5.2 min on 16 vCPUs (AMD EPYC).", "r²SCAN+U single point with independent-particle optics (80 atoms, 4×4×4 k-mesh, 1 k-point for the optics, 196 empty bands, spin-polarised): 4.7 min on 16 vCPUs (AMD EPYC).", "Together these used 3.6 vCPU-hours."]}}